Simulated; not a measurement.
{"formula": "MoO(P2O7)", "space_group": "C2/m", "property": "electric field gradients and quadrupole couplings", "method": {"name": "r²SCAN+rVV10", "program": "dft", "known_error": "In our tests on 74 crystals, 83 quadrupole couplings of various elements lay typically 10% from the measured ones, and within 25% four times in five, though small ones can be far off."}, "notes": ["The gradients are for atoms at rest. Vzz is the tensor's principal value of largest size. A coupling is the size of eQVzz/h, for the isotope's tabulated quadrupole moment Q (Stone, IAEA, INDC(NDS)-0833, 2021). A site's number counts its element's sites in the structure's order.", "The remaining notes are on the crystal's structure and ground state.", "The gap in r²SCAN+rVV10 is typically 20 to 30% too narrow, by our tests."], "values": {"sites": {"Mo": {"Vzz_1e21_V_per_m2": -5.28, "asymmetry": 0.65, "isotope": "95Mo", "quadrupole_coupling_size_MHz": 2.81, "highest_NQR_line_MHz": 0.787}, "P1": {"Vzz_1e21_V_per_m2": -6.46, "asymmetry": 0.3}, "P2": {"Vzz_1e21_V_per_m2": -3.58, "asymmetry": 0.67}, "O1": {"Vzz_1e21_V_per_m2": -4.99, "asymmetry": 0.09, "Vzz_axis": "towards a neighbouring Mo", "isotope": "17O", "quadrupole_coupling_size_MHz": 3.09, "highest_NQR_line_MHz": 0.926}, "O2": {"Vzz_1e21_V_per_m2": 7.24, "asymmetry": 0.2, "Vzz_axis": "towards a neighbouring P", "isotope": "17O", "quadrupole_coupling_size_MHz": 4.48, "highest_NQR_line_MHz": 1.33}, "O3": {"Vzz_1e21_V_per_m2": 9.79, "asymmetry": 0.09, "Vzz_axis": "towards a neighbouring P", "isotope": "17O", "quadrupole_coupling_size_MHz": 6.06, "highest_NQR_line_MHz": 1.81}, "O4": {"Vzz_1e21_V_per_m2": 14.5, "asymmetry": 0.28, "Vzz_axis": "along c", "isotope": "17O", "quadrupole_coupling_size_MHz": 8.95, "highest_NQR_line_MHz": 2.65}, "O5": {"Vzz_1e21_V_per_m2": 10.1, "asymmetry": 0.34, "Vzz_axis": "towards a neighbouring P", "isotope": "17O", "quadrupole_coupling_size_MHz": 6.23, "highest_NQR_line_MHz": 1.83}, "O6": {"Vzz_1e21_V_per_m2": 10.6, "asymmetry": 0.22, "Vzz_axis": "towards a neighbouring P", "isotope": "17O", "quadrupole_coupling_size_MHz": 6.54, "highest_NQR_line_MHz": 1.94}}}, "structure": {"cell": {"a": 15.203, "b": 5.151, "c": 6.902, "beta": 102.74}, "sites": [["Mo", "4i", 0.0976, 0, 0.2933], ["P", "4i", 0.3371, 0, 0.9534], ["P", "4i", 0.3421, 0, 0.3881], ["O", "4i", 0.0144, 0, 0.7583], ["O", "4i", 0.2392, 0, 0.8815], ["O", "4i", 0.2428, 0, 0.3633], ["O", "4i", 0.3747, 0, 0.1876], ["O", "8j", 0.1106, 0.2649, 0.1085], ["O", "8j", 0.1111, 0.2623, 0.5003]], "relaxed_in": "r²SCAN+rVV10", "starting_structure": "a guess, made by putting other elements into another crystal's structure, and relaxing or resizing it with learned potentials"}, "ground_state": {"method": "r²SCAN+rVV10", "program": "dft", "energy_above_hull_meV_per_atom": 0, "magnetic_order": "none"}, "notes_on_the_results": {"notes": ["By Löwdin's projections, O4's p orbital along the axis of Vzz holds 1.48 electrons, and the two across it 1.81 each on average; O5's p orbital along the axis of Vzz holds 1.52 electrons, and the two across it 1.73 each on average; O6's p orbital along the axis of Vzz holds 1.52 electrons, and the two across it 1.75 each on average. These counts move charge from anions to cations, so they compare only between sites with like neighbours, and to about 0.03 electron. In our tests such counts followed large changes of a gradient, but not always those of about 10%."]}, "run_times": {"this_property": ["r²SCAN+rVV10 single point with electric field gradients (22 atoms, 144 k-points): 11 s on 16 vCPUs (AMD EPYC).", "r²SCAN+rVV10 single point (22 atoms, 144 k-points): 13 s on 16 vCPUs (AMD EPYC).", "Together these used 6.4 vCPU-minutes."]}}